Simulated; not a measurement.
{"formula": "RhAgSn4", "space_group": "I4/mcm", "property": "Mössbauer parameters", "of": {"nucleus": "119Sn"}, "method": {"name": "r²SCAN", "program": "dft", "known_error": "In our tests its isomer shifts missed 27 measured ones by 0.12 mm/s on average, and its splittings were typically a quarter off, and too large for tin(II)."}, "notes": ["The parameters are for atoms at rest. Velocities are for the γ ray of 23.87 keV. The splitting has the sign of eQVzz, for the excited level's tabulated quadrupole moment Q of −132 mb (Stone, IAEA, INDC(NDS)-0833, 2021).", "The isomer shift is against CaSnO₃ or SnO₂, from the density at the nucleus by a straight line that is fitted to the measured shifts of 27 sites. How well it ranks similar crystals hasn't been tested.", "Spin–orbit coupling is left out, which can move the gradients at and beside Sn. In our tests it moved some heavy elements' by next to nothing, and Bi's in Bi₂Se₃ by over half.", "The remaining notes are on the crystal's structure and ground state.", "r²SCAN puts grey tin, the reference for Sn, about 0.1 eV per atom too far below white tin, the metal (against the real difference in Mehl et al., arXiv:2010.07168). So a metal's formation energy can be about 0.1 eV too high for each Sn atom, as our fit to measured intermetallics also finds, with a wide scatter. That changes its energy above the hull only where elemental Sn is a competing phase."], "structure": {"cell": {"a": 6.712, "c": 11.57}, "sites": [["Rh", "4a", 0, 0, 0.25], ["Ag", "4c", 0, 0, 0], ["Sn", "16l", 0.1575, 0.6575, 0.1384]], "relaxed_in": "r²SCAN", "starting_structure": "a calculated one, made by putting other elements into a structure from the Materials Project or the Crystallography Open Database and relaxing it with the learned potential PET-OMat"}, "values": {"sites": {"Sn": {"isomer_shift_mm_per_s": 2.29, "quadrupole_splitting_mm_per_s": -0.61, "Vzz_1e21_V_per_m2": 6.92, "asymmetry": 0.61, "Vzz_axis": "at 74° to its shortest bond (to Rh)"}}}, "ground_state": {"method": "r²SCAN", "program": "dft", "energy_above_hull_meV_per_atom": 75, "magnetic_order": "none"}, "notes_on_the_results": {"notes": ["By Löwdin's projections, Sn's valence shell holds 1.53 s and 2.56 p electrons, of which the p orbital along the axis of Vzz holds 0.81 electrons, and the two across it 0.87 each on average. These counts move charge from anions to cations, so they compare only between sites with like neighbours, and to about 0.03 electron. In our tests an imbalance of under 0.2 electron followed the gradient poorly. In a few test crystals an s electron was worth about +3.6 mm/s of shift, and a p electron −0.4."]}, "run_times": {"this_property": ["r²SCAN single point with electric field gradients (12 atoms, 800 k-points): 12 s on 16 vCPUs (AMD EPYC).", "r²SCAN single point with electric field gradients (12 atoms, 432 k-points): 26 s on 4 vCPUs (AMD EPYC).", "r²SCAN single point (12 atoms, 432 k-points): 35 s on 4 vCPUs (AMD EPYC).", "Together these used 7.3 vCPU-minutes."]}}